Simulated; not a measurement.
{"material": "RhSn on Si(001)", "family": "metallic compounds on silicon and germanium", "design": {"semiconductor": "Si", "face": "(001)", "contact": "RhSn"}, "name": "RhSn on Si(001)", "semiconductor": "Si", "semiconductor_face": "(001)", "contact": "RhSn", "contact_structure": "relaxed from COD 1538742", "contact_space_group": "P2_13", "spin": "none, so any magnetic order is left out", "terminating_element": null, "segregated_element": null, "method": "Periodic cells of alternating semiconductor and contact, each with two interfaces and its own orientation of the contact, which takes the strain. The learned potential PET-MAD chose each cell's endings and arrangement. Our DFT code then relaxed all but the semiconductor's middle in r²SCAN (PAW, 480 eV). A barrier joins r²SCAN's Fermi level to the bulk's HSE06 band edges through the electrostatic potential in that middle, with spin–orbit coupling in the valence edge. It and the interface energy are means of the cell's two interfaces. The interface energy is against the bulk semiconductor and the strained contact, whose strain energy is the learned potential's, at the chemical potentials given, which are in the middle of any range that is left free, and against the pure element for any added atoms. That with no reservoir has each cell at the potentials that favour it least, of those that the two crystals allow. A relaxation has settled once its forces are under 0.12 eV/Å and the next step promises under 0.03 eV, or once they are under 0.35 eV/Å and two steps have gained under 0.03 eV.", "check_against_measurements": {"summary": "This method failed its comparison with measurements on such contacts. Against published barriers of 12 compound contacts on Si and Ge, half of them sputtered nitrides and most with one reading, it was 0.30 eV off (root mean square). The difference between two contacts was 0.36 eV off, which is worse than the 0.26 eV of predicting none, and had the right sign in only 7 of 18 pairs that differ by 0.2 eV or more. Three of the nitrides, including the worst miss, had an amorphous layer at the interface, which the calculation lacks, but it fails without them too. SiGe and interface energies are unchecked. So these values are this method's, and aren't known to be a real contact's.", "properties": {}}, "notes": ["every interface is clean and at 0 K; the search lets the outer 3 to 4 Å of each crystal mix, which for a reactive metal can take up most or all of the contact, as that may be only 11 Å thick", "the search is short and can miss the lowest arrangement, and the barriers have no image lowering or band bending", "the k-mesh is shifted to leave out the zone's centre, so states at a band's very edge aren't sampled; a negative barrier means that the Fermi level lies in the band, and its size is rough", "VASP supplied the band edges' small steps from the k-mesh to the true extrema, and the spin–orbit shift"], "caution": "Some of these results are doubtful; see the notes after them.", "electron_barrier_eV": 0.64, "hole_barrier_eV": 0.48, "hse06_band_gap_eV": 1.12, "interface_energy_J_per_m2": 0.4, "interface_energy_with_no_reservoir_J_per_m2": 0.76, "values_are": "means over the cells", "cells_without_a_result": 0, "barrier_standard_error_eV": 0.08, "barrier_standard_error_is": "from the 0.14 eV by which such a contact's cells usually scatter", "chemical_potentials_against_the_elements_eV": {"Si": 0.0, "Rh": -0.52, "Sn": -0.52}, "cells": [{"contact_face": "(210)", "contact_strains_percent": [5.5, -5.6], "area_angstrom2": 59.2, "formula": "Rh24Si67Sn19", "electron_barrier_eV": 0.66, "hole_barrier_eV": 0.46, "interface_energy_J_per_m2": 0.29, "rough_electron_barriers_at_the_semiconductors_upper_and_lower_faces_from_the_field_in_its_middle_eV": [0.59, 0.72], "depth_of_the_deepest_atom_whose_bonding_differs_from_the_bulks_angstrom": 4.2, "k_mesh": [6, 4, 1], "largest_force_eV_per_angstrom": 0.067, "relaxation_settled": true, "thickest_mixed_layer_angstrom": 1.7, "contact_atoms": 43, "contact_atoms_over_3.6_angstrom_from_the_semiconductors": 19, "structure_from_the_learned_potential": {"lattice_angstrom": [[3.846, 3.846, 0.0], [-7.693, 7.693, 0.0], [-2.445, 2.435, 34.89]], "species": ["Rh", "Rh", "Sn", "Sn", "Sn", "Sn", "Rh", "Rh", "Rh", "Si", "Sn", "Si", "Si", "Rh", "Rh", "Rh", "Si", "Si", "Si", "Si", "Si", "Si", "Si", "Si", "Si", "Si", "Si", "Si", "Si", "Si", "Si", "Si", "Si", "Si", "Si", "Si", "Si", "Si", "Si", "Si", "Si", "Si", "Si", "Si", "Si", "Si", "Si", "Si", "Si", "Si", "Si", "Si", "Si", "Si", "Si", "Si", "Si", "Si", "Si", "Si", "Si", "Si", "Si", "Si", "Si", "Si", "Si", "Si", "Si", "Si", "Si", "Si", "Si", "Si", "Si", "Si", "Rh", "Rh", "Rh", "Si", "Rh", "Si", "Si", "Si", "Sn", "Sn", "Rh", "Rh", "Sn", "Sn", "Sn", "Sn", "Rh", "Rh", "Rh", "Rh", "Sn", "Sn", "Sn", "Sn", "Rh", "Rh", "Rh", "Rh", "Sn", "Sn", "Sn", "Sn", "Rh", "Rh"], "cartesian_positions_angstrom": [[3.003, 4.606, -13.704], [-3.854, 9.311, -13.563], [-3.952, 4.06, -13.392], [0.435, 4.943, -12.88], [-6.096, 7.52, -12.687], [-2.899, 6.849, -12.263], [-1.665, 3.263, -12.118], [1.204, 2.371, -12.03], [-1.542, 9.137, -11.453], [-0.735, 1.166, -11.407], [-4.177, 9.367, -10.688], [-3.289, 4.526, -10.45], [-0.13, 3.667, -10.309], [0.45, 5.972, -10.179], [-6.291, 7.768, -9.968], [2.174, 3.75, -9.718], [-5.543, 5.639, -9.134], [-1.654, 5.688, -9.011], [-1.504, 2.096, -8.72], [0.946, 1.951, -8.63], [-1.939, 7.658, -7.646], [-5.807, 7.627, -7.576], [-1.91, 3.965, -7.392], [1.97, 3.807, -7.366], [0.058, -0.039, -6.092], [0.015, 3.866, -6.08], [-0.054, 7.696, -6.155], [-3.851, 7.712, -6.216], [0.0, 1.923, -4.76], [0.0, 5.77, -4.76], [-3.846, 5.77, -4.76], [-3.846, 9.616, -4.76], [-5.77, 5.77, -3.4], [1.923, 1.923, -3.4], [-1.923, 1.923, -3.4], [-1.923, 5.77, -3.4], [-5.77, 7.693, -2.04], [1.923, 3.846, -2.04], [-1.923, 3.846, -2.04], [-1.923, 7.693, -2.04], [0.0, 7.693, -0.68], [-3.846, 7.693, -0.68], [0.0, 0.0, -0.68], [0.0, 3.846, -0.68], [-3.846, 5.77, 0.68], [-3.846, 9.616, 0.68], [0.0, 1.923, 0.68], [0.0, 5.77, 0.68], [-1.923, 1.923, 2.04], [-1.923, 5.77, 2.04], [-1.923, 9.616, 2.04], [-5.77, 9.616, 2.04], [-1.923, 3.846, 3.4], [-1.923, 7.693, 3.4], [-5.77, 7.693, 3.4], [1.923, 3.846, 3.4], [0.0, 0.0, 4.76], [0.0, 3.846, 4.76], [-3.846, 3.846, 4.76], [-3.846, 7.693, 4.76], [-0.03, 1.916, 6.163], [-0.01, 5.773, 6.107], [-3.817, 5.77, 6.17], [-3.845, 9.615, 6.066], [-5.718, 9.603, 7.442], [-1.97, 9.609, 7.451], [1.841, 5.756, 7.532], [-1.853, 5.79, 7.562], [-5.737, 7.675, 8.783], [1.894, 3.783, 8.853], [-1.944, 3.841, 8.896], [-1.914, 7.765, 8.916], [0.059, 0.497, 10.035], [0.042, 2.914, 10.138], [-3.906, 7.155, 10.154], [-3.913, 4.72, 10.188], [-1.95, 3.758, 11.275], [2.094, 3.391, 11.319], [-2.154, 8.119, 11.439], [-4.452, 9.099, 11.93], [0.288, 1.347, 12.28], [1.776, 5.519, 12.428], [-0.103, 7.378, 12.464], [0.053, 3.722, 12.616], [-5.812, 6.778, 12.637], [-2.468, 5.939, 13.003], [0.028, 5.597, 14.106], [-0.999, 8.665, 14.177], [-3.726, 8.717, 14.597], [-0.106, 0.485, 14.695], [-2.434, 3.788, 15.331], [0.717, 3.314, 15.545], [-2.593, 6.399, 15.699], [-5.537, 7.249, 15.838], [2.139, 5.467, 16.558], [-4.712, 10.241, 16.584], [-4.867, 4.939, 16.85], [-0.48, 5.691, 17.141], [0.691, 0.783, 17.649], [-3.873, 7.9, 17.805], [-2.525, 4.146, 18.109], [0.435, 3.379, 18.263], [-2.487, 10.07, 18.811], [-1.636, 7.174, 18.982], [-1.772, 1.876, 19.233], [2.643, 2.615, 19.476], [-3.956, 5.412, 19.922], [-0.865, 4.87, 20.203], [0.606, 1.089, 20.392], [-4.134, 7.962, 20.552]]}, "structure_relaxed_in_r2scan": {"lattice_angstrom": [[3.846, 3.846, 0.0], [-7.693, 7.693, 0.0], [-2.475, 2.447, 34.84]], "species": ["Rh", "Rh", "Sn", "Sn", "Sn", "Sn", "Rh", "Rh", "Rh", "Si", "Sn", "Si", "Si", "Rh", "Rh", "Rh", "Si", "Si", "Si", "Si", "Si", "Si", "Si", "Si", "Si", "Si", "Si", "Si", "Si", "Si", "Si", "Si", "Si", "Si", "Si", "Si", "Si", "Si", "Si", "Si", "Si", "Si", "Si", "Si", "Si", "Si", "Si", "Si", "Si", "Si", "Si", "Si", "Si", "Si", "Si", "Si", "Si", "Si", "Si", "Si", "Si", "Si", "Si", "Si", "Si", "Si", "Si", "Si", "Si", "Si", "Si", "Si", "Si", "Si", "Si", "Si", "Rh", "Rh", "Rh", "Si", "Rh", "Si", "Si", "Si", "Sn", "Sn", "Rh", "Rh", "Sn", "Sn", "Sn", "Sn", "Rh", "Rh", "Rh", "Rh", "Sn", "Sn", "Sn", "Sn", "Rh", "Rh", "Rh", "Rh", "Sn", "Sn", "Sn", "Sn", "Rh", "Rh"], "cartesian_positions_angstrom": [[3.034, 4.615, -13.692], [-3.862, 9.33, -13.553], [-3.956, 4.051, -13.363], [0.449, 4.934, -12.849], [-6.085, 7.52, -12.692], [-2.892, 6.842, -12.229], [-1.648, 3.272, -12.054], [1.207, 2.364, -11.986], [-1.584, 9.132, -11.458], [-0.713, 1.152, -11.386], [-4.184, 9.354, -10.662], [-3.309, 4.528, -10.485], [-0.114, 3.683, -10.274], [0.509, 5.964, -10.124], [-6.293, 7.764, -9.974], [2.176, 3.742, -9.706], [-5.556, 5.66, -9.129], [-1.635, 5.722, -9.029], [-1.463, 2.054, -8.669], [0.98, 1.934, -8.583], [-1.948, 7.651, -7.638], [-5.812, 7.623, -7.557], [-1.936, 3.975, -7.428], [1.966, 3.812, -7.348], [0.056, -0.042, -6.087], [-0.008, 3.865, -6.091], [-0.061, 7.7, -6.157], [-3.855, 7.712, -6.208], [0.0, 1.923, -4.76], [0.0, 5.77, -4.76], [-3.846, 5.77, -4.76], [-3.846, 9.616, -4.76], [-5.77, 5.77, -3.4], [1.923, 1.923, -3.4], [-1.923, 1.923, -3.4], [-1.923, 5.77, -3.4], [-5.77, 7.693, -2.04], [1.923, 3.846, -2.04], [-1.923, 3.846, -2.04], [-1.923, 7.693, -2.04], [0.0, 7.693, -0.68], [-3.846, 7.693, -0.68], [0.0, 0.0, -0.68], [0.0, 3.846, -0.68], [-3.846, 5.77, 0.68], [-3.846, 9.616, 0.68], [0.0, 1.923, 0.68], [0.0, 5.77, 0.68], [-1.923, 1.923, 2.04], [-1.923, 5.77, 2.04], [-1.923, 9.616, 2.04], [-5.77, 9.616, 2.04], [-1.923, 3.846, 3.4], [-1.923, 7.693, 3.4], [-5.77, 7.693, 3.4], [1.923, 3.846, 3.4], [0.0, 0.0, 4.76], [0.0, 3.846, 4.76], [-3.846, 3.846, 4.76], [-3.846, 7.693, 4.76], [-0.017, 1.915, 6.162], [-0.006, 5.773, 6.114], [-3.825, 5.768, 6.169], [-3.838, 9.615, 6.072], [-5.713, 9.602, 7.448], [-1.966, 9.602, 7.467], [1.862, 5.746, 7.534], [-1.866, 5.781, 7.562], [-5.724, 7.679, 8.803], [1.92, 3.778, 8.852], [-1.944, 3.829, 8.901], [-1.893, 7.745, 8.913], [0.058, 0.559, 10.013], [0.075, 2.94, 10.1], [-3.904, 7.107, 10.176], [-3.888, 4.683, 10.16], [-1.901, 3.78, 11.285], [2.116, 3.406, 11.333], [-2.134, 8.13, 11.4], [-4.409, 9.081, 11.852], [0.298, 1.378, 12.268], [1.796, 5.534, 12.395], [-0.072, 7.38, 12.451], [0.094, 3.738, 12.613], [-5.778, 6.817, 12.557], [-2.444, 5.982, 13.039], [0.062, 5.591, 14.077], [-1.034, 8.701, 14.094], [-3.741, 8.723, 14.561], [-0.132, 0.448, 14.637], [-2.4, 3.822, 15.296], [0.682, 3.289, 15.533], [-2.624, 6.429, 15.714], [-5.545, 7.286, 15.815], [2.119, 5.469, 16.496], [-4.739, 10.235, 16.53], [-4.895, 4.938, 16.787], [-0.489, 5.717, 17.123], [0.658, 0.777, 17.62], [-3.912, 7.901, 17.813], [-2.552, 4.15, 18.073], [0.395, 3.38, 18.251], [-2.521, 10.064, 18.781], [-1.656, 7.182, 18.968], [-1.797, 1.87, 19.176], [2.617, 2.628, 19.467], [-3.99, 5.416, 19.878], [-0.907, 4.878, 20.193], [0.592, 1.099, 20.348], [-4.151, 7.943, 20.551]]}}, {"contact_face": "(201)", "contact_strains_percent": [5.5, -5.6], "area_angstrom2": 59.2, "formula": "Rh27Si70Sn22", "electron_barrier_eV": 0.63, "hole_barrier_eV": 0.49, "interface_energy_J_per_m2": 0.45, "depth_of_the_deepest_atom_whose_bonding_differs_from_the_bulks_angstrom": 4.1, "k_mesh": [6, 4, 1], "largest_force_eV_per_angstrom": 0.061, "relaxation_settled": true, "thickest_mixed_layer_angstrom": 2.1, "contact_atoms": 49, "contact_atoms_over_3.6_angstrom_from_the_semiconductors": 28, "structure_from_the_learned_potential": {"lattice_angstrom": [[3.846, 3.846, 0.0], [-7.693, 7.693, 0.0], [-0.757, -0.375, 37.584]], "species": ["Sn", "Rh", "Sn", "Rh", "Sn", "Rh", "Sn", "Rh", "Si", "Rh", "Sn", "Sn", "Rh", "Rh", "Si", "Si", "Rh", "Rh", "Si", "Si", "Si", "Si", "Si", "Si", "Si", "Si", "Si", "Si", "Si", "Si", "Si", "Si", "Si", "Si", "Si", "Si", "Si", "Si", "Si", "Si", "Si", "Si", "Si", "Si", "Si", "Si", "Si", "Si", "Si", "Si", "Si", "Si", "Si", "Si", "Si", "Si", "Si", "Si", "Si", "Si", "Si", "Si", "Si", "Si", "Si", "Si", "Si", "Si", "Si", "Si", "Si", "Si", "Si", "Si", "Si", "Si", "Si", "Si", "Si", "Si", "Si", "Rh", "Si", "Rh", "Si", "Si", "Si", "Rh", "Sn", "Rh", "Sn", "Sn", "Rh", "Sn", "Rh", "Sn", "Rh", "Rh", "Rh", "Sn", "Sn", "Rh", "Sn", "Sn", "Rh", "Rh", "Sn", "Sn", "Rh", "Rh", "Sn", "Sn", "Rh", "Rh", "Sn", "Sn", "Rh", "Rh", "Sn"], "cartesian_positions_angstrom": [[-1.357, 5.259, -16.632], [-5.9, 8.322, -16.635], [0.132, 2.685, -16.294], [-3.056, 7.237, -16.497], [3.048, 3.495, -16.164], [-3.866, 4.118, -16.093], [-2.104, 9.631, -15.771], [1.84, 5.82, -14.803], [-0.263, 6.566, -14.245], [-0.444, 4.271, -14.187], [-3.106, 5.949, -14.087], [-5.599, 8.714, -14.028], [-3.668, 10.533, -13.572], [-1.667, 8.23, -13.513], [1.917, 3.992, -13.289], [-2.008, 3.284, -12.785], [-0.207, 1.684, -12.631], [-4.887, 6.777, -12.203], [-3.482, 8.585, -12.05], [0.173, 3.968, -11.707], [-0.186, 7.722, -11.684], [-6.925, 7.607, -11.406], [-3.917, 5.808, -10.281], [-0.07, 5.816, -10.283], [0.032, 2.007, -10.264], [-3.751, 9.724, -10.029], [1.906, 5.786, -8.935], [-1.975, 5.787, -8.914], [1.92, 1.933, -8.858], [-5.691, 5.731, -8.735], [-1.941, 3.853, -7.536], [1.915, 3.876, -7.515], [-5.752, 7.706, -7.461], [-1.914, 7.644, -7.446], [-0.007, 0.006, -6.131], [-0.013, 3.854, -6.148], [0.017, 7.68, -6.118], [-3.84, 7.695, -6.102], [0.0, 1.923, -4.76], [0.0, 5.77, -4.76], [-3.846, 5.77, -4.76], [-3.846, 9.616, -4.76], [-5.77, 5.77, -3.4], [1.923, 1.923, -3.4], [-1.923, 1.923, -3.4], [-1.923, 5.77, -3.4], [-5.77, 7.693, -2.04], [1.923, 3.846, -2.04], [-1.923, 3.846, -2.04], [-1.923, 7.693, -2.04], [0.0, 7.693, -0.68], [-3.846, 7.693, -0.68], [0.0, 0.0, -0.68], [0.0, 3.846, -0.68], [-3.846, 5.77, 0.68], [-3.846, 9.616, 0.68], [0.0, 1.923, 0.68], [0.0, 5.77, 0.68], [-1.923, 1.923, 2.04], [-1.923, 5.77, 2.04], [-1.923, 9.616, 2.04], [-5.77, 9.616, 2.04], [-1.923, 3.846, 3.4], [-1.923, 7.693, 3.4], [-5.77, 7.693, 3.4], [1.923, 3.846, 3.4], [0.0, 0.0, 4.76], [0.0, 3.846, 4.76], [-3.846, 3.846, 4.76], [-3.846, 7.693, 4.76], [0.05, 1.931, 6.113], [0.018, 5.774, 6.177], [-3.818, 5.762, 6.091], [-3.899, 9.612, 6.07], [-1.947, 9.596, 7.291], [1.946, 1.915, 7.488], [-1.865, 1.929, 7.461], [-2.678, 5.672, 8.155], [-5.632, 7.602, 8.728], [1.919, 3.858, 8.821], [-1.627, 7.772, 8.732], [-0.276, 5.811, 8.625], [-2.285, 3.576, 9.131], [-3.653, 7.086, 9.895], [0.118, 0.173, 10.121], [-0.051, 3.602, 10.2], [-2.488, 9.084, 10.625], [-2.019, 3.308, 11.575], [-5.094, 8.146, 11.775], [0.498, 1.939, 11.788], [-0.684, 6.1, 11.356], [-3.74, 5.273, 11.969], [-3.644, 10.513, 12.208], [1.949, 4.5, 12.349], [-2.501, 7.718, 12.535], [-0.597, 3.386, 13.917], [-5.075, 6.374, 14.026], [-2.358, 5.205, 14.314], [0.956, 5.891, 14.533], [-6.941, 8.301, 14.354], [-3.712, 8.998, 14.526], [1.958, 3.101, 14.69], [-0.983, 7.577, 14.741], [-3.66, 6.387, 16.331], [-0.463, 1.769, 16.347], [-5.363, 8.342, 16.561], [-2.304, 3.679, 16.66], [0.854, 4.414, 16.744], [-2.187, 9.029, 16.828], [-1.113, 6.225, 17.077], [-4.133, 10.744, 17.089], [0.958, 1.831, 18.618], [-3.592, 4.765, 18.67], [-0.75, 3.77, 18.868], [-5.378, 6.786, 18.964], [-2.234, 7.544, 19.063], [2.41, 4.472, 19.128], [-4.211, 9.378, 19.396], [0.44, 6.077, 19.599]]}, "structure_relaxed_in_r2scan": {"lattice_angstrom": [[3.846, 3.846, 0.0], [-7.693, 7.693, 0.0], [-0.694, -0.375, 37.61]], "species": ["Sn", "Rh", "Sn", "Rh", "Sn", "Rh", "Sn", "Rh", "Si", "Rh", "Sn", "Sn", "Rh", "Rh", "Si", "Si", "Rh", "Rh", "Si", "Si", "Si", "Si", "Si", "Si", "Si", "Si", "Si", "Si", "Si", "Si", "Si", "Si", "Si", "Si", "Si", "Si", "Si", "Si", "Si", "Si", "Si", "Si", "Si", "Si", "Si", "Si", "Si", "Si", "Si", "Si", "Si", "Si", "Si", "Si", "Si", "Si", "Si", "Si", "Si", "Si", "Si", "Si", "Si", "Si", "Si", "Si", "Si", "Si", "Si", "Si", "Si", "Si", "Si", "Si", "Si", "Si", "Si", "Si", "Si", "Si", "Si", "Rh", "Si", "Rh", "Si", "Si", "Si", "Rh", "Sn", "Rh", "Sn", "Sn", "Rh", "Sn", "Rh", "Sn", "Rh", "Rh", "Rh", "Sn", "Sn", "Rh", "Sn", "Sn", "Rh", "Rh", "Sn", "Sn", "Rh", "Rh", "Sn", "Sn", "Rh", "Rh", "Sn", "Sn", "Rh", "Rh", "Sn"], "cartesian_positions_angstrom": [[-1.38, 5.224, -16.663], [-5.934, 8.311, -16.587], [0.073, 2.634, -16.315], [-3.062, 7.21, -16.481], [3.016, 3.43, -16.158], [-3.88, 4.035, -16.068], [-2.08, 9.61, -15.755], [1.831, 5.81, -14.747], [-0.297, 6.481, -14.229], [-0.391, 4.179, -14.19], [-3.125, 5.819, -14.112], [-5.637, 8.677, -13.976], [-3.648, 10.446, -13.526], [-1.762, 8.111, -13.52], [1.912, 3.928, -13.269], [-2.009, 3.317, -12.771], [-0.28, 1.615, -12.597], [-4.898, 6.66, -12.203], [-3.52, 8.504, -12.002], [0.184, 3.92, -11.656], [-0.216, 7.766, -11.719], [-6.909, 7.582, -11.396], [-3.931, 5.784, -10.239], [-0.071, 5.84, -10.302], [0.052, 2.001, -10.244], [-3.735, 9.688, -10.009], [1.906, 5.783, -8.95], [-1.97, 5.78, -8.919], [1.932, 1.926, -8.844], [-5.689, 5.731, -8.692], [-1.938, 3.841, -7.539], [1.914, 3.878, -7.515], [-5.751, 7.71, -7.44], [-1.912, 7.626, -7.434], [-0.011, 0.008, -6.128], [-0.014, 3.855, -6.15], [0.021, 7.68, -6.118], [-3.837, 7.695, -6.094], [0.0, 1.923, -4.76], [0.0, 5.77, -4.76], [-3.846, 5.77, -4.76], [-3.846, 9.616, -4.76], [-5.77, 5.77, -3.4], [1.923, 1.923, -3.4], [-1.923, 1.923, -3.4], [-1.923, 5.77, -3.4], [-5.77, 7.693, -2.04], [1.923, 3.846, -2.04], [-1.923, 3.846, -2.04], [-1.923, 7.693, -2.04], [0.0, 7.693, -0.68], [-3.846, 7.693, -0.68], [0.0, 0.0, -0.68], [0.0, 3.846, -0.68], [-3.846, 5.77, 0.68], [-3.846, 9.616, 0.68], [0.0, 1.923, 0.68], [0.0, 5.77, 0.68], [-1.923, 1.923, 2.04], [-1.923, 5.77, 2.04], [-1.923, 9.616, 2.04], [-5.77, 9.616, 2.04], [-1.923, 3.846, 3.4], [-1.923, 7.693, 3.4], [-5.77, 7.693, 3.4], [1.923, 3.846, 3.4], [0.0, 0.0, 4.76], [0.0, 3.846, 4.76], [-3.846, 3.846, 4.76], [-3.846, 7.693, 4.76], [0.054, 1.933, 6.134], [0.032, 5.773, 6.15], [-3.812, 5.761, 6.09], [-3.901, 9.617, 6.066], [-1.944, 9.643, 7.278], [1.967, 1.887, 7.513], [-1.865, 1.87, 7.485], [-2.59, 5.66, 8.107], [-5.585, 7.586, 8.762], [1.966, 3.823, 8.858], [-1.681, 7.841, 8.725], [-0.256, 5.961, 8.553], [-2.282, 3.581, 9.169], [-3.574, 7.033, 9.914], [0.172, 0.122, 10.148], [-0.032, 3.482, 10.198], [-2.388, 9.091, 10.687], [-1.996, 3.222, 11.583], [-5.033, 8.137, 11.784], [0.537, 1.873, 11.811], [-0.67, 6.019, 11.359], [-3.686, 5.2, 12.05], [-3.566, 10.48, 12.26], [1.984, 4.435, 12.389], [-2.487, 7.669, 12.539], [-0.564, 3.336, 13.957], [-5.007, 6.319, 14.095], [-2.294, 5.184, 14.362], [1.006, 5.868, 14.55], [-6.886, 8.258, 14.401], [-3.686, 8.934, 14.552], [1.99, 3.042, 14.695], [-0.943, 7.531, 14.763], [-3.614, 6.362, 16.382], [-0.425, 1.734, 16.396], [-5.338, 8.307, 16.619], [-2.271, 3.642, 16.693], [0.895, 4.369, 16.746], [-2.144, 8.992, 16.846], [-1.058, 6.185, 17.097], [-4.084, 10.704, 17.119], [0.994, 1.804, 18.669], [-3.581, 4.729, 18.705], [-0.716, 3.737, 18.884], [-5.35, 6.768, 19.021], [-2.201, 7.498, 19.078], [2.433, 4.398, 19.152], [-4.154, 9.335, 19.426], [0.475, 6.025, 19.6]]}}, {"contact_face": "(100)", "contact_strains_percent": [5.5, 5.5], "area_angstrom2": 59.2, "formula": "Rh26Si74Sn21", "electron_barrier_eV": 0.63, "hole_barrier_eV": 0.49, "interface_energy_J_per_m2": 0.46, "rough_electron_barriers_at_the_semiconductors_upper_and_lower_faces_from_the_field_in_its_middle_eV": [0.5, 0.75], "depth_of_the_deepest_atom_whose_bonding_differs_from_the_bulks_angstrom": 4.0, "k_mesh": [4, 4, 1], "largest_force_eV_per_angstrom": 0.106, "relaxation_settled": true, "thickest_mixed_layer_angstrom": 2.3, "contact_atoms": 47, "contact_atoms_over_3.6_angstrom_from_the_semiconductors": 26, "structure_from_the_learned_potential": {"lattice_angstrom": [[7.693, 0.0, 0.0], [0.0, 7.693, 0.0], [-3.659, -1.9, 38.772]], "species": ["Sn", "Sn", "Rh", "Rh", "Rh", "Sn", "Sn", "Si", "Si", "Rh", "Si", "Si", "Rh", "Rh", "Si", "Rh", "Si", "Si", "Si", "Si", "Si", "Si", "Si", "Si", "Si", "Si", "Si", "Si", "Si", "Si", "Si", "Si", "Si", "Si", "Si", "Si", "Si", "Si", "Si", "Si", "Si", "Si", "Si", "Si", "Si", "Si", "Si", "Si", "Si", "Si", "Si", "Si", "Si", "Si", "Si", "Si", "Si", "Si", "Si", "Si", "Si", "Si", "Si", "Si", "Si", "Si", "Si", "Si", "Si", "Si", "Si", "Si", "Si", "Si", "Si", "Si", "Si", "Rh", "Si", "Si", "Si", "Si", "Si", "Si", "Si", "Si", "Rh", "Sn", "Rh", "Rh", "Rh", "Sn", "Rh", "Sn", "Rh", "Sn", "Sn", "Rh", "Rh", "Sn", "Sn", "Sn", "Sn", "Rh", "Rh", "Rh", "Rh", "Sn", "Sn", "Sn", "Sn", "Rh", "Rh", "Rh", "Rh", "Sn", "Sn", "Sn", "Sn", "Rh", "Rh"], "cartesian_positions_angstrom": [[1.845, 1.862, -14.866], [5.648, 5.909, -14.678], [4.492, 0.992, -14.671], [0.556, 4.915, -14.615], [3.456, 3.952, -13.85], [2.709, 6.549, -13.698], [6.652, 2.134, -13.629], [0.103, 6.27, -12.761], [3.528, 1.791, -12.585], [1.183, 0.756, -12.506], [1.64, 3.348, -12.436], [4.987, 4.874, -12.133], [7.26, 4.098, -11.919], [4.472, 7.49, -11.822], [6.784, 0.058, -11.192], [3.436, 3.602, -10.989], [7.676, 2.165, -10.421], [4.002, 1.463, -10.175], [7.528, 5.712, -10.164], [3.886, 5.913, -10.154], [1.938, 1.96, -9.017], [1.868, 5.812, -8.931], [5.869, 1.906, -8.837], [5.708, 5.732, -8.697], [1.939, 3.864, -7.565], [1.907, 0.044, -7.544], [5.811, 7.699, -7.433], [5.758, 3.793, -7.425], [3.817, 3.836, -6.122], [3.836, 0.017, -6.144], [0.028, 3.836, -6.133], [0.033, 0.007, -6.106], [3.846, 5.77, -4.76], [3.846, 1.923, -4.76], [0.0, 5.77, -4.76], [0.0, 1.923, -4.76], [5.77, 1.923, -3.4], [5.77, 5.77, -3.4], [1.923, 1.923, -3.4], [1.923, 5.77, -3.4], [5.77, 3.846, -2.04], [5.77, 7.693, -2.04], [1.923, 3.846, -2.04], [1.923, 7.693, -2.04], [0.0, 0.0, -0.68], [0.0, 3.846, -0.68], [3.846, 0.0, -0.68], [3.846, 3.846, -0.68], [0.0, 1.923, 0.68], [0.0, 5.77, 0.68], [3.846, 1.923, 0.68], [3.846, 5.77, 0.68], [1.923, 5.77, 2.04], [1.923, 1.923, 2.04], [5.77, 5.77, 2.04], [5.77, 1.923, 2.04], [1.923, 7.693, 3.4], [1.923, 3.846, 3.4], [5.77, 7.693, 3.4], [5.77, 3.846, 3.4], [3.846, 3.846, 4.76], [3.846, 0.0, 4.76], [0.0, 3.846, 4.76], [0.0, 0.0, 4.76], [3.814, 5.773, 6.108], [3.904, 1.916, 6.116], [7.686, 5.78, 6.135], [7.664, 1.916, 6.136], [5.732, 5.834, 7.427], [1.957, 1.796, 7.406], [1.922, 5.733, 7.512], [5.77, 1.944, 7.569], [2.049, 3.644, 8.765], [5.875, 3.979, 8.812], [5.553, 7.659, 8.894], [1.786, 0.031, 8.957], [0.141, 3.976, 10.121], [2.268, 5.527, 10.126], [7.473, 7.699, 10.201], [4.112, 4.039, 10.333], [3.652, 7.626, 10.379], [6.886, 2.077, 11.097], [4.614, 2.204, 11.703], [0.336, 5.95, 11.713], [2.843, 6.047, 12.288], [5.259, 4.498, 12.479], [7.557, 3.832, 12.682], [1.137, 1.33, 12.753], [3.638, 0.452, 12.75], [1.055, 6.525, 13.918], [4.672, 2.82, 14.094], [6.04, 7.768, 14.053], [4.219, 5.703, 14.124], [2.183, 3.864, 14.256], [7.636, 1.92, 15.176], [6.634, 4.475, 15.1], [2.826, 0.676, 15.252], [2.738, 3.005, 16.661], [6.468, 6.728, 16.491], [1.429, 5.846, 16.632], [5.346, 1.952, 16.687], [4.464, 5.132, 17.416], [0.733, 1.318, 17.606], [7.538, 3.871, 17.65], [3.669, 7.693, 17.674], [4.644, 2.905, 19.036], [0.814, 6.763, 19.016], [2.038, 3.852, 19.182], [5.913, 7.628, 19.126], [2.762, 0.736, 20.02], [6.576, 4.524, 19.979], [3.691, 5.787, 20.076], [7.529, 1.901, 20.175], [2.754, 2.998, 21.559], [6.6, 6.746, 21.498], [1.46, 5.902, 21.612], [5.293, 2.038, 21.637], [4.633, 5.101, 22.418], [0.872, 1.358, 22.551], [7.348, 3.954, 22.574], [3.581, 7.704, 22.533]]}, "structure_relaxed_in_r2scan": {"lattice_angstrom": [[7.693, 0.0, 0.0], [0.0, 7.693, 0.0], [-3.601, -1.779, 38.8]], "species": ["Sn", "Sn", "Rh", "Rh", "Rh", "Sn", "Sn", "Si", "Si", "Rh", "Si", "Si", "Rh", "Rh", "Si", "Rh", "Si", "Si", "Si", "Si", "Si", "Si", "Si", "Si", "Si", "Si", "Si", "Si", "Si", "Si", "Si", "Si", "Si", "Si", "Si", "Si", "Si", "Si", "Si", "Si", "Si", "Si", "Si", "Si", "Si", "Si", "Si", "Si", "Si", "Si", "Si", "Si", "Si", "Si", "Si", "Si", "Si", "Si", "Si", "Si", "Si", "Si", "Si", "Si", "Si", "Si", "Si", "Si", "Si", "Si", "Si", "Si", "Si", "Si", "Si", "Si", "Si", "Rh", "Si", "Si", "Si", "Si", "Si", "Si", "Si", "Si", "Rh", "Sn", "Rh", "Rh", "Rh", "Sn", "Rh", "Sn", "Rh", "Sn", "Sn", "Rh", "Rh", "Sn", "Sn", "Sn", "Sn", "Rh", "Rh", "Rh", "Rh", "Sn", "Sn", "Sn", "Sn", "Rh", "Rh", "Rh", "Rh", "Sn", "Sn", "Sn", "Sn", "Rh", "Rh"], "cartesian_positions_angstrom": [[1.804, 1.688, -14.91], [5.549, 5.849, -14.59], [4.476, 0.92, -14.714], [0.443, 4.853, -14.588], [3.456, 3.817, -13.835], [2.671, 6.366, -13.688], [6.604, 1.991, -13.603], [0.036, 6.163, -12.693], [3.49, 1.659, -12.632], [1.245, 0.582, -12.56], [1.541, 3.205, -12.588], [4.927, 4.569, -12.027], [7.228, 3.965, -11.909], [4.536, 7.414, -11.877], [6.834, 0.02, -11.175], [3.213, 3.389, -10.993], [7.63, 2.126, -10.371], [4.067, 1.336, -10.205], [7.523, 5.619, -10.178], [3.898, 5.818, -10.177], [1.929, 1.964, -9.037], [1.865, 5.773, -8.951], [5.842, 1.896, -8.798], [5.712, 5.706, -8.705], [1.914, 3.842, -7.555], [1.941, 0.028, -7.582], [5.819, 7.668, -7.433], [5.721, 3.785, -7.41], [3.79, 3.834, -6.109], [3.844, 0.01, -6.146], [0.009, 3.836, -6.132], [0.059, 0.005, -6.122], [3.846, 5.77, -4.76], [3.846, 1.923, -4.76], [0.0, 5.77, -4.76], [0.0, 1.923, -4.76], [5.77, 1.923, -3.4], [5.77, 5.77, -3.4], [1.923, 1.923, -3.4], [1.923, 5.77, -3.4], [5.77, 3.846, -2.04], [5.77, 7.693, -2.04], [1.923, 3.846, -2.04], [1.923, 7.693, -2.04], [0.0, 0.0, -0.68], [0.0, 3.846, -0.68], [3.846, 0.0, -0.68], [3.846, 3.846, -0.68], [0.0, 1.923, 0.68], [0.0, 5.77, 0.68], [3.846, 1.923, 0.68], [3.846, 5.77, 0.68], [1.923, 5.77, 2.04], [1.923, 1.923, 2.04], [5.77, 5.77, 2.04], [5.77, 1.923, 2.04], [1.923, 7.693, 3.4], [1.923, 3.846, 3.4], [5.77, 7.693, 3.4], [5.77, 3.846, 3.4], [3.846, 3.846, 4.76], [3.846, 0.0, 4.76], [0.0, 3.846, 4.76], [0.0, 0.0, 4.76], [3.813, 5.771, 6.114], [3.9, 1.92, 6.122], [7.707, 5.782, 6.142], [7.657, 1.917, 6.138], [5.741, 5.827, 7.423], [1.946, 1.81, 7.411], [1.938, 5.72, 7.539], [5.766, 1.947, 7.585], [2.101, 3.652, 8.787], [5.906, 3.987, 8.828], [5.567, 7.644, 8.907], [1.842, 0.03, 8.951], [0.175, 3.959, 10.155], [2.273, 5.497, 10.222], [7.522, 7.639, 10.193], [4.142, 4.072, 10.335], [3.666, 7.56, 10.402], [6.916, 2.036, 11.065], [4.688, 2.253, 11.764], [0.302, 5.911, 11.748], [2.745, 6.102, 12.38], [5.188, 4.552, 12.566], [7.477, 3.792, 12.678], [1.129, 1.269, 12.788], [3.71, 0.473, 12.748], [0.952, 6.469, 14.018], [4.571, 2.838, 14.135], [6.033, 7.716, 14.079], [4.069, 5.712, 14.213], [2.097, 3.82, 14.304], [7.604, 1.922, 15.199], [6.575, 4.451, 15.132], [2.776, 0.641, 15.251], [2.727, 2.964, 16.695], [6.402, 6.682, 16.539], [1.368, 5.786, 16.706], [5.298, 1.895, 16.685], [4.44, 5.066, 17.482], [0.713, 1.279, 17.616], [7.486, 3.802, 17.694], [3.609, 7.619, 17.675], [4.615, 2.8, 19.072], [0.758, 6.757, 19.062], [2.014, 3.785, 19.206], [5.875, 7.646, 19.146], [2.733, 0.692, 20.047], [6.532, 4.465, 20.014], [3.628, 5.757, 20.085], [7.52, 1.898, 20.205], [2.759, 2.991, 21.59], [6.549, 6.687, 21.486], [1.406, 5.846, 21.624], [5.273, 2.003, 21.69], [4.577, 5.09, 22.438], [0.888, 1.373, 22.564], [7.347, 3.887, 22.614], [3.564, 7.68, 22.559]]}}], "notes_on_the_results": {"notes": ["in all of its cells the two crystals have mixed, so the interface isn't abrupt: the barrier there is that of the mixed layer found, and not of the contact's own crystal and face, and the interface energy includes the heat of that reaction, as far as this thin cell and short search let it go", "the search could add or remove atoms at the chemical potentials given, as if from a reservoir, and the interface energy includes what that gained; had the two crystals been their only source, with pure elements left over, the same cells would give 0.76 J/m², or less if those elements reacted in turn"]}, "run_times": ["structure search with the learned potential PET-MAD, 3 runs (110 to 121 atoms): 392 to 726 s each on 16 vCPUs (AMD EPYC, Intel Xeon).", "r²SCAN relaxation in our DFT code, 3 runs (110 to 121 atoms): 151 to 299 s each on 16 vCPUs (AMD EPYC, Intel Xeon).", "r²SCAN single point in our DFT code (110 atoms): 730 s on 16 vCPUs (AMD EPYC).", "r²SCAN single point in our DFT code, 2 runs (119 to 121 atoms): 107 to 158 s each on 16 vCPUs (AMD EPYC)."]}